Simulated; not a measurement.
{"formula": "C10H14B2Cl4N2O4Pt", "space_group": "P-1", "property": "relaxed structure and formation energy", "method": {"name": "r²SCAN+rVV10", "program": "dft", "known_error": "On molecular and organic crystals with hydrogen in our tests, none with a Hubbard U, it put 14 formation energies 0.1 eV per atom below their measured enthalpies, and made volumes 5% too small, on average. Its competing phases and elements may have used any of our builds. Put on one zero, their energies agreed within 0.13 meV per atom in nine of ten, but about one magnetic run in fifty ended in another state."}, "notes": ["The values with spin–orbit coupling rest on a further run, with no atom moved. All the others leave it out.", "The hull is built from a list of measured and predicted phases of these elements, in the same method. Most of those were relaxed by a learned potential and then loosely by DFT, which in a few left the potential's cell as it was.", "In our tests the cohesive energies of 22 transition metals missed by 0.4 eV per atom on average, and a compound carries its elements' errors in proportion.", "The formation energy leaves out zero-point energy, which matters with so much hydrogen, and in our tests those of compounds rich in N–H bonds lay 0.06 to 0.19 eV per atom below their measured enthalpies.", "The cohesive energy is relative to free atoms, and not to free molecules.", "An organic compound can lie far above the hull and still keep, since its bonds change only over high barriers.", "The groups are judged by their atoms' distances, and leave out bonds to metals.", "A label such as H1 counts that element's sites, in the structure's order.", "Our list of phases has no other structure of this formula, so none was compared.", "In a crystal of molecules, the gap in r²SCAN+rVV10 was typically 35 to 45% narrower than by G₀W₀ in our tests.", "With spin–orbit coupling a gap in r²SCAN+rVV10 is usually too narrow, so it needn't be nearer the real one than the gap without."], "structure": {"cell": {"a": 6.846, "b": 7.847, "c": 8.264, "alpha": 70.7, "beta": 78.78, "gamma": 81.93}, "sites": [["N", "2i", 0.4266, 0.8, 0.3702], ["H", "2i", 0.0755, 0.6223, 0.1657], ["H", "2i", 0.1626, 0.6765, 0.4458], ["H", "2i", 0.1581, 0.3079, 0.039], ["H", "2i", 0.2086, 0.2295, 0.4064], ["H", "2i", 0.3067, 0.0798, 0.7027], ["H", "2i", 0.3912, 0.8579, 0.247], ["H", "2i", 0.4445, 0.4298, 0.1773], ["Pt", "1a", 0, 0, 0], ["B", "2i", 0.1854, 0.4784, 0.7963], ["C", "2i", 0.297, 0.6913, 0.4891], ["C", "2i", 0.3376, 0.6054, 0.656], ["C", "2i", 0.3493, 0.2527, 0.4333], ["C", "2i", 0.3995, 0.1696, 0.5966], ["C", "2i", 0.4815, 0.3646, 0.3067], ["O", "2i", 0.0158, 0.4567, 0.7448], ["O", "2i", 0.2404, 0.3999, 0.9552], ["Cl", "2i", 0.0302, 0.0698, 0.244], ["Cl", "2i", 0.3045, 0.8307, 0.0112]], "relaxed_in": "r²SCAN+rVV10", "before_relaxation": {"source": "a measured one from the Crystallography Open Database", "space_group": "P-1", "cell": {"a": 6.976, "b": 8.146, "c": 8.236, "alpha": 70.57, "beta": 79.38, "gamma": 83.73}, "sites": [["N", "2i", 0.4218, 0.8035, 0.3756], ["H", "2i", 0.061, 0.608, 0.187], ["H", "2i", 0.1794, 0.6781, 0.465], ["H", "2i", 0.204, 0.304, 0.03], ["H", "2i", 0.2399, 0.2321, 0.4063], ["H", "2i", 0.3263, 0.0899, 0.6784], ["H", "2i", 0.386, 0.853, 0.278], ["H", "2i", 0.447, 0.4236, 0.1999], ["Pt", "1a", 0, 0, 0], ["B", "2i", 0.1927, 0.4742, 0.7966], ["C", "2i", 0.2969, 0.6944, 0.4941], ["C", "2i", 0.3385, 0.606, 0.6578], ["C", "2i", 0.3583, 0.2517, 0.4315], ["C", "2i", 0.4097, 0.1671, 0.5927], ["C", "2i", 0.4827, 0.3647, 0.3086], ["O", "2i", 0.0251, 0.4583, 0.7462], ["O", "2i", 0.2504, 0.3903, 0.9489], ["Cl", "2i", 0.034, 0.0651, 0.2437], ["Cl", "2i", 0.2886, 0.8349, 0.014]]}}, "values": {"formation_energy_eV_per_atom": -0.573, "energy_above_hull_meV_per_atom": 191, "cohesive_energy_eV_per_atom": 4.76, "band_gap_eV": 2.43, "gap_is_direct": false, "least_direct_gap_eV": 2.44, "density_g_per_cm3": 2.37, "volume_Å3_per_atom": 11.07, "magnetic_order": "none", "formation_energy_with_spin_orbit_eV_per_atom": -0.572, "band_gap_with_spin_orbit_eV": 2.14, "least_direct_gap_with_spin_orbit_eV": 2.14, "covalent_groups_of_non_metals_per_formula_unit": {"C5H7BNO2": 2}, "dimensions_of_bonding": 0, "is_polar": false, "nearest_neighbours_Å": {"H–O": 0.97, "N–H": 1.03, "H–C": 1.08, "B–O": 1.36, "C–C": 1.38, "H–Cl": 2.22, "Pt–Cl": 2.31}, "neighbours": {"N": "1 H at 1.03 Å and 2 C at 1.34 Å (C–N–C 123°)", "H1": "1 O at 0.97 Å, facing 1 Cl at 2.31 Å (O–H···Cl 166°)", "H2, H4, H5 and H7": "1 C at 1.08 Å", "H3": "1 O at 0.97 Å, facing 1 Cl at 2.22 Å (O–H···Cl 168°)", "H6": "1 N at 1.03 Å, facing 1 Cl at 2.23 Å (N–H···Cl 150°)", "Pt": "4 Cl at 2.31 Å [PtCl₄ square]", "B": "2 O at 1.36 Å (127° apart) and 1 C at 1.58 Å", "C1 and C4": "1 H at 1.08 Å, 1 N at 1.34 Å and 1 C at 1.38 Å (N–C–C 119 to 121°)", "C2": "2 C at 1.38 and 1.40 Å (117° apart) and 1 B at 1.58 Å", "C3 and C5": "1 H at 1.08 Å and 2 C at 1.38 to 1.40 Å (C–C–C 119 to 121°)", "O1 and O2": "1 H at 0.97 Å and 1 B at 1.36 Å", "Cl1 and Cl2": "1 H at 2.22 to 2.23 Å (bonded to another atom) and 1 Pt at 2.31 Å"}, "lowest_mixture_of_other_formulas": [{"formula": "C", "share_of_atoms": 0.25}, {"formula": "NH4Cl", "space_group": "P-43m", "share_of_atoms": 0.243, "formation_energy_eV_per_atom": -0.706, "structure_is_from": "the Materials Project"}, {"formula": "B2O3", "space_group": "Cmc2_1", "share_of_atoms": 0.135, "formation_energy_eV_per_atom": -2.582, "structure_is_from": "the Materials Project"}, {"formula": "(H3O)Cl", "space_group": "R3m", "share_of_atoms": 0.135, "formation_energy_eV_per_atom": -0.969, "structure_is_from": "the Materials Project"}, {"formula": "(NH4)2PtCl6", "space_group": "P2_1/c", "share_of_atoms": 0.115, "formation_energy_eV_per_atom": -0.754, "structure_is_by_analogy": true}, {"formula": "CH4", "space_group": "I-43m", "share_of_atoms": 0.101, "formation_energy_eV_per_atom": -0.258, "structure_is_from": "the Materials Project"}, {"formula": "Pt", "share_of_atoms": 0.02}], "energy_above_that_mixture_meV_per_atom": 191}, "measured": ["Measured at an unlisted temperature: a = 6.976 Å, b = 8.146 Å, c = 8.236 Å, α = 70.57°, β = 79.38° and γ = 83.73° (Campos-Gaxiola et al., Crystal Growth & Design, 2010; COD 4501718). The relaxed volume is 5.5% smaller. In the measured cell, the relaxed fractional coordinates put every atom but H within 0.12 Å of its measured place, and every H within 0.32 Å. A measured place of H is often rough, above all where it was found with X-rays, which hardly see H and put it too near the atom that it is bonded to.", "Measured: volume 11.71 Å³/atom (293 K, diffraction).", "Measured: volume 11.96 Å³/atom (293 K, diffraction)."], "notes_on_the_results": {"notes": ["DFT reaches this structure both by itself and after a learned potential has taken the relaxation's first steps. No distortion of lower symmetry was looked for, except any that an order of spins or orbitals brings, so the crystal may be unstable against one.", "Its volume ends 5% smaller than in the measured structure from which it began. The calculation leaves out thermal and zero-point expansion.", "The strongest bonds, judged by their lengths, form separate C₅H₇BO₂N and PtCl₄ groups, and the shortest contact between those is H–Cl at 2.22 Å. Between atoms other than H it is N–Cl at 3.16 Å.", "The formation energy is relative to N₂ molecules, H₂ molecules, fcc Pt, α-rhombohedral B, graphite, O₂ molecules and Cl₂ molecules.", "No moments survive from a start with parallel spins.", "The band gap is indirect, from the zone-boundary point k = (0.5, 0.5, 0.5) to the zone-boundary point k = (0.5, 0, 0.5). The least direct gap lies at the zone-boundary point k = (0.5, 0, 0.5). Here k is in the reciprocal axes of the conventional cell."]}, "run_times": {"relaxation_and_ground_state": ["The learned potential PET-MAD, first guess at the structure, which DFT may not use (37 atoms): 34 s on 4 vCPUs (AMD EPYC).", "r²SCAN+rVV10 single point, 3 runs (37 atoms): from 7 s (18 k-points) to 12 s (24 k-points, spin-polarised) on 16 vCPUs (AMD EPYC), summing to 31 s.", "r²SCAN+rVV10 relaxation, 4 runs (37 atoms): from 18 s (18 k-points, 8 steps) to 29 s (24 k-points, 12 steps) on 16 vCPUs (AMD EPYC), summing to 98 s.", "r²SCAN+rVV10 single point with band energies, 3 runs (37 atoms, 24 k-points): from 11 s (bands at 45 k-points) to 17 s (bands at 106 k-points) on 16 vCPUs (AMD EPYC), summing to 39 s.", "r²SCAN+rVV10+SOC single point with band energies, 2 runs (37 atoms, 18 k-points): 19 s (with a search for the band edges over many further k-points) and 22 s (bands at 13 k-points) on 16 vCPUs (AMD EPYC).", "Together these used 58 vCPU-minutes."]}}